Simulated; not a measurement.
{"formula": "BaAg2Au4", "space_group": "I4/mmm", "property": "Mössbauer parameters", "of": {"nucleus": "197Au"}, "method": {"name": "r²SCAN", "program": "dft", "known_error": "Those of linear gold(I) were 11 to 38% too small, and those of square-planar gold(III) up to 1.9 mm/s off, most of all where the measured one is near zero."}, "notes": ["Spin–orbit coupling is left out, which can move the gradients at and beside Au. In our tests it moved some heavy elements' by next to nothing, and Bi's in Bi₂Se₃ by over half.", "The line was fitted to shifts from −1.47 to +2.45 mm/s, so one outside that range may be further off."], "values": {"sites": {"Au": {"isomer_shift_mm_per_s": null, "quadrupole_splitting_mm_per_s": -1.87, "Vzz_1e21_V_per_m2": -16.3, "asymmetry": 0.72, "Vzz_axis": "at right angles to c"}}}, "structure": {"cell": {"a": 7.351, "c": 5.502}, "sites": [["Ba", "2a", 0, 0, 0], ["Ag", "4d", 0, 0.5, 0.25], ["Au", "8h", 0.3059, 0.3059, 0]], "relaxed_in": "r²SCAN", "starting_structure": "a calculated one from the Alexandria database"}, "ground_state": {"method": "r²SCAN", "program": "dft", "energy_above_hull_meV_per_atom": 34, "magnetic_order": "none"}, "notes_on_the_results": {"notes": ["The parameters are for atoms at rest. Velocities are for the γ ray of 77.3 keV. The splitting has the sign of eQVzz, for the ground level's tabulated quadrupole moment Q of +547 mb (Stone, IAEA, INDC(NDS)-0833, 2021).", "At Au the isomer shift comes out as +3.17 mm/s.", "By Löwdin's projections in the DFT code, Au's d orbitals hold 9.77 electrons, and dxy + dx²−y² − (dxz + dyz)/2 − dz² is 0.00, with z along the axis of Vzz. These counts move charge from anions to cations, so they compare only between sites with like neighbours, and to about 0.03 electron. A positive imbalance makes Vzz more positive, but uneven p orbitals, which aren't counted, often outweigh it.", "The isomer shift is against a source in Pt, from the density at the nucleus by a straight line that is fitted to the measured shifts of 12 sites. It misses those by nearly a fifth of their range, so the shift isn't given as a value."]}, "run_times": {"this_property": ["r²SCAN single point with electric field gradients (7 atoms, 2,560 k-points): 47 s on 4 vCPUs (Intel Xeon).", "r²SCAN single point with electric field gradients on a coarser k-mesh as a check (7 atoms, 1,215 k-points): 46 s on 4 vCPUs (Intel Xeon).", "r²SCAN single point (7 atoms, 9×9×9 k-mesh): 32 s on 4 vCPUs (Intel Xeon).", "Together these used 8.3 vCPU-minutes."]}}